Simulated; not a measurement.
{"formula": "LaBiO4", "space_group": "C2/c", "property": "quasiparticle band gap", "method": {"name": "G₀W₀ from r²SCAN, without phonons or spin–orbit coupling, but for the values that name the coupling", "program": "dft", "known_error": "In our tests on nine simple compounds of Tl, Pb or Bi, G₀W₀ from r²SCAN was 0.3 eV too wide on average with spin–orbit coupling."}, "notes": ["For the gap with spin–orbit coupling, each band edge is moved as the coupling moves it in r²SCAN.", "Excitons absorb light below this gap: by some tens of meV in a covalent semiconductor, by up to several tenths of an eV in an oxide, and by 1 to 4 eV where molecular ions or separate groups, such as NO₂⁻ or VO₄³⁻, hold them.", "The DFT code gives the quasiparticle levels, and our own scripts extrapolate them in plane waves and k-points and interpolate them onto a denser mesh of k-points.", "Coordinates of k are in the reciprocal axes of the conventional cell."], "structure": {"cell": {"a": 7.433, "b": 11.575, "c": 5.333, "beta": 128.98}, "sites": [["La", "4e", 0, 0.139, 0.25], ["Bi", "4e", 0, 0.5952, 0.25], ["O", "8f", 0.159, 0.2882, 0.6624], ["O", "8f", 0.2306, 0.4706, 0.2215]], "relaxed_in": "r²SCAN", "starting_structure": "a calculated one from the Open Quantum Materials Database"}, "values": {"band_gap_eV": 2.63, "gap_type": "indirect", "valence_top_at": "near k = (0.32, 1, −0.37)", "conduction_bottom_at": "Γ", "least_direct_gap_eV": 2.71, "least_direct_gap_at": "Γ", "numerical_error_eV": 0.06, "quasiparticle_weight_at_valence_top": 0.72, "quasiparticle_weight_at_conduction_bottom": 0.78, "gap_between_the_same_states_in_r²SCAN_eV": 1.45, "gap_between_the_same_states_with_bare_exchange_eV": 9.7, "band_gap_with_spin_orbit_eV": 2.66, "least_direct_gap_with_spin_orbit_eV": 2.74}, "ground_state": {"method": "r²SCAN", "program": "dft", "energy_above_hull_meV_per_atom": 18, "band_gap_eV": 1.45, "band_gap_with_spin_orbit_eV": 1.48, "magnetic_order": "none"}, "notes_on_the_results": {"notes": ["On 72 k-points, with the screening and the empty bands cut off at 100 eV, G₀W₀'s gap is an unconverged 2.50 eV. Extrapolating the mesh, from 36 and 72 points, changes that by 0.00 eV. Extrapolating the basis, by runs with harder PAW files and cutoffs of up to 260 eV on a coarser mesh, and by a remainder that is fitted to higher cutoffs in small cells, changes it by +0.13 eV. An edge lies between the mesh's points, where the correction is interpolated. The numerical error is about ±0.06 eV, mostly from the basis.", "The remaining notes are on the crystal's structure and ground state.", "The crystal lies 18 meV per atom above another structure of this formula, one from our own calculations in space group P2_1/c."]}, "run_times": {"this_property": ["G₀W₀@r²SCAN quasiparticle energies with their ground state, 3 runs (12 atoms): from 13 s (36 k-points, 455 bands, 100 eV screening cutoff) to 44 s (6 k-points, 1,756 bands, 260 eV screening cutoff) on 16 vCPUs (AMD EPYC), summing to 92 s.", "G₀W₀@r²SCAN quasiparticle energies with their ground state, 3 runs (12 atoms, 6 k-points): from 11 s (455 bands, 100 eV screening cutoff) to 43 s (916 bands, 165 eV screening cutoff) on 4 vCPUs (AMD EPYC), summing to 79 s.", "r²SCAN single point with band energies, 2 runs (12 atoms, 48 k-points): 7 s (bands at 2 k-points) and 10 s (bands at 34 k-points) on 4 vCPUs (AMD EPYC).", "r²SCAN+SOC single point with band energies (12 atoms, 48 k-points, with a search for the band edges over many further k-points): 13 s on 16 vCPUs (AMD EPYC).", "Together these used 34 vCPU-minutes."]}}